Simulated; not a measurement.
{"formula": "WCr4Ga", "space_group": "F-43m", "property": "electric field gradients and quadrupole couplings", "method": {"name": "r²SCAN", "program": "dft", "known_error": "In our tests on 74 crystals, 83 quadrupole couplings of various elements lay typically 10% from the measured ones, and within 25% four times in five, though small ones can be far off."}, "notes": ["The gradients are for atoms at rest. Vzz is the tensor's principal value of largest size. A coupling is the size of eQVzz/h, for the isotope's tabulated quadrupole moment Q (Stone, IAEA, INDC(NDS)-0833, 2021).", "Spin–orbit coupling is left out, which can move the gradients at and beside W. In our tests it moved some heavy elements' by next to nothing, and Bi's in Bi₂Se₃ by over half.", "The remaining notes are on the crystal's structure and ground state.", "r²SCAN puts the magnetic metals Cr, Fe and Co too low in energy beside many of their compounds, so one that has been made can seem unstable, most of all where that element is among its competing phases."], "values": {"sites": {"W": {"Vzz_1e21_V_per_m2": 0.0}, "Cr": {"Vzz_1e21_V_per_m2": -4.97, "asymmetry": 0.0, "Vzz_axis": "along ⟨111⟩", "isotope": "53Cr", "quadrupole_coupling_size_MHz": 18.0, "highest_NQR_line_MHz": 9.01}, "Ga": {"Vzz_1e21_V_per_m2": 0.0}}}, "structure": {"cell": {"a": 6.716}, "sites": [["W", "4a", 0, 0, 0], ["Cr", "16e", 0.6247, 0.6247, 0.6247], ["Ga", "4c", 0.25, 0.25, 0.25]], "relaxed_in": "r²SCAN", "starting_structure": "a calculated one from the Alexandria database"}, "ground_state": {"method": "r²SCAN", "program": "dft", "energy_above_hull_meV_per_atom": 292, "magnetic_order": "none"}, "notes_on_the_results": {"notes": ["Among the atoms of Cr, Vzz lies along 4 different directions.", "By Löwdin's projections, Cr's d orbitals hold 5.25 electrons, and dxy + dx²−y² − (dxz + dyz)/2 − dz² is −0.16, with z along the axis of Vzz. These counts move charge from anions to cations, so they compare only between sites with like neighbours, and to about 0.03 electron. A positive imbalance makes Vzz more positive, but uneven p orbitals, which aren't counted, often outweigh it."]}, "run_times": {"this_property": ["r²SCAN single point with electric field gradients, 2 runs (6 atoms): 15 s (14×14×14 k-mesh) and 37 s (17×17×17 k-mesh) on 4 vCPUs.", "r²SCAN single point (6 atoms, 11×11×11 k-mesh): 11 s on 4 vCPUs (AMD EPYC).", "Together these used 4.2 vCPU-minutes."]}}